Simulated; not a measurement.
{"formula": "AgZn2AlS4", "space_group": "I-42m", "property": "point defect", "of": {"defect": "Mg on Al's site"}, "method": {"name": "r²SCAN supercell at one k-point, searched from several starting structures in PBEsol, corrected for its size, and set against HSE06's band edges", "program": "VASP 6.6.1, with our DFT code for the band edges and the permittivity, and pydefect 0.10.1 for the correction", "known_error": "Twenty-four acceptors' levels were 0.26 eV from measured ones on average, and mostly too deep, and localised holes were up to 0.8 eV too deep; formation energies were 0.5 eV off for Schottky and Frenkel pairs, nearly all in halides, and a like calculation of neutral oxygen vacancies was 0.8 eV off."}, "notes": ["Charges from +1 to −1 were calculated, in a supercell of 48 atoms whose images lie 10.2 Å apart. There, at one mean-value k-point, away from Γ, VASP relaxed eight defect structures with PBEsol, and then, with r²SCAN, the best at each charge that the defect held. A relaxation stops, often at its first step in the second functional, once it is predicted to gain under 4 meV more in the first or 8 meV in the second, and that gain is counted. One that runs out of steps may have up to 50 meV left. The size correction (after Kumagai and Oba) uses a static permittivity of 8.1 to 8.3 by axis.", "The remaining notes are on the crystal's structure and ground state.", "r²SCAN puts Cu's and Ag's filled d levels too high, so such a compound's gap is typically 0.6 to 1.1 eV too narrow, and can close."], "caution": "Some of these results are doubtful; see the notes after them.", "values": {"host_band_gap_eV": 3.09, "stable_charges": [1, 0, -1], "transition_levels": [{"charges": "+1/0", "above_valence_band_eV": null, "below_conduction_band_eV": null}, {"charges": "0/-1", "above_valence_band_eV": 0.45, "below_conduction_band_eV": 2.64}], "formation_energy_with_fermi_level_at_valence_band_top_eV": {"+1": 1.23, "0": 1.36, "-1": 1.81}, "formation_energy_with_fermi_level_in_mid_gap_eV": 0.27, "growth_for_these_energies": {"favours_the_defect": "most", "chemical_potentials_from_elements_at_0_K_eV": {"Mg": -3.32, "Al": -3.41}, "in_equilibrium_with": ["the phases into which the crystal would decompose, in its place", "solid ZnS from the Materials Project", "solid AgS₂ (structure by analogy)", "solid Ag₂S from the Materials Project", "solid MgS from the Materials Project"]}, "unpaired_electrons": {"+1": 0, "0": 1, "-1": 0}}, "structure": {"cell": {"a": 5.538, "c": 10.63}, "sites": [["Ag", "2a", 0, 0, 0], ["Zn", "4d", 0, 0.5, 0.25], ["Al", "2b", 0, 0, 0.5], ["S", "8i", 0.2292, 0.2292, 0.3711]], "relaxed_in": "r²SCAN", "starting_structure": "a calculated one from the Alexandria database"}, "ground_state": {"method": "r²SCAN", "program": "our DFT code", "energy_above_hull_meV_per_atom": 13, "magnetic_order": "none"}, "notes_on_the_results": {"notes": ["Aligned by the mean electrostatic potential, HSE06's valence-band top lies 0.51 eV below r²SCAN's, and its conduction-band bottom 0.16 eV above r²SCAN's, whose gap is 2.41 eV with the supercell's settings. Unless it is said below, a deep level stays put while those edges move, so its depth changes by that edge's shift.", "The level (+1/0) isn't settled, since if the localised hole comes out too deep, it comes out too near the valence band. The crossing (+1/−1) doesn't depend on that, and lies 0.29 eV above the valence-band top. At the level (0/−1) the hole is localised on a pair of S that were 3.75 Å apart, though it is at the point of spreading. Its energy is taken from the orbital that it empties, in the distorted cell with that orbital filled, since r²SCAN would spread it out, and moves with the valence-band top from r²SCAN to HSE06. In our tests holes that spread this far over their neighbours came out 0.2 to 0.3 eV too deep in a cell of the usual size.", "At a charge of −1, it has 4 S at 2.39 Å, where Al had 4 S at 2.26 Å. At a charge of +1, it has 4 S at 2.30 to 2.47 Å, where Al had 4 S at 2.26 Å, and lies 0.5 Å off the site, and 2 S atoms have moved 0.8 Å off their sites. At a charge of 0 the defect has the localised hole. It is shared by two S, which close from 3.75 to 3.34 Å and hold 25% and 23% of its orbital.", "These energies put the crystal 13 meV per atom above its competing phases of other formulas, which is within the functional's error, so it is taken as level with them, which narrows the chemical potentials' range or fixes them.", "The following capture's numbers are only for information, and aren't settled, since the carrier is loosely trapped, and in GaN such a one's emission came out 0.8 eV too low. At a charge of 0 the defect can capture an electron from the conduction-band bottom, which frees 2.64 eV. The atoms then move, by 3.6 amu^½ Å in mass-weighted distance, and give 0.50 eV to phonons, so the emission peaks at 2.14 eV. Of that relaxation, 0.12 eV is the correction for the cell's size, mostly for the ions' polarisation beyond it. The motion and its forces are only those within the cell. By the forces that set off that motion, the phonons' mean energy is 27 meV, and so the Huang–Rhys factor is 18. That makes the band 0.27 eV wide at half its height in the cold, and 0.40 eV at 300 K. The two states' parabolas cross 2.3 eV up, which is the classical barrier to capture without light. Any error in HSE06's gap passes into these energies.", "These numbers aren't settled, and are only for information. Counted from the valence-band top, the runs put the level (+1/0) at 0.13 eV.", "With the Fermi level less than 1.28 eV below the conduction-band bottom its energy is below zero, so it would form until it had pushed the Fermi level back.", "The charge 0 is stable by only 0.16 eV, which is within this method's error, so it may not be stable at all. This Mg has no valence electron left to give once the defect's charge is −1, so at +1 the further holes are on the host's atoms, some of which may have formed a new bond. Only the nearest neighbours are listed, so longer bonds may be left out. HSE06 often makes so wide a gap too narrow, by a few tenths of an eV or, in the widest, by over 2 eV, so levels may lie further from one edge or both than is given, and one just inside the true gap may be missed. The edges' error also passes into the formation energies of charged states, and of those with a shallow or localised carrier."]}, "run_times": {"this_property": ["Our DFT code, r²SCAN single point (8 atoms, 75 k-points): 6 s on 4 vCPUs (AMD EPYC).", "Our DFT code, HSE06 single point with band energies (8 atoms, 75 k-points, bands at 3 k-points): 30 s on 16 vCPUs (AMD EPYC).", "Our DFT code, r²SCAN single point with band energies (8 atoms, 147 k-points, bands at 4 k-points): 8 s on 4 vCPUs (AMD EPYC).", "Our DFT code, r²SCAN DFPT Γ-point phonons, permittivity and Born charges with their ground state (8 atoms, 5×5×5 k-mesh, further k-points of its own for the field's response): 22 s on 16 vCPUs (AMD EPYC).", "pydefect, finite-size charge corrections, 10 runs: 2 to 4 s each on 4 vCPUs (AMD EPYC), summing to 28 s.", "Its runs, timed or not, include those on the perfect crystal, and any on an element, but not those behind its hull of competing phases."]}}